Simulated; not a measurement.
{"formula": "Sc2Co12As7", "space_group": "P-6", "property": "magnetic ground state among collinear orders", "method": {"name": "r²SCAN", "program": "dft", "known_error": "On metals of V to Ni other than oxides and halides in our tests, it told rightly whether a magnet has a net moment or is an antiferromagnet in 82 of 96, made strong magnets' net moments 14% too large on average, and gave moments to 13 of 22 that have no magnetic order. Its competing phases and elements may have used any of our builds. Put on one zero, their energies agreed within 0.13 meV per atom in nine of ten, but about one magnetic run in fifty ended in another state."}, "notes": ["The moments are spins alone, and a site's is that within a sphere whose radius is about 0.4 of its atom's shortest bond.", "A label such as Co1 counts that element's sites, in the structure's order.", "The polarisation is averaged over about 0.1 eV.", "Moments that are too large can reverse the polarisation's sign, as they do in iron.", "r²SCAN puts the magnetic metals Cr, Fe and Co too low in energy beside many of their compounds, so one that has been made can seem unstable, most of all where that element is among its competing phases.", "In our tests r²SCAN made most magnetic metals' net moments too large, a few by over half. A weak moment can be several times too large, and even a large one may not be real."], "caution": "Some of these results are doubtful; see the notes after them.", "values": {"magnetic_order": "ferromagnetic", "kind_of_order_is_decided_in_this_method": true, "net_moment_μB_per_formula_unit": 9.32, "magnetisation_T": 0.4, "site_moments_μB": {"Co1": 0.86, "Co2": 0.62, "Co3": 0.42, "Co4": 1.51}, "spin_polarisation_at_fermi_level_percent": 74, "list_of_orders": [{"order": "parallel spins", "energy_meV_per_magnetic_atom": 0}, {"order": "spins opposed in none of the Co1–Co2 pairs at 2.50 Å, none of the Co2–Co3 pairs at 2.60 Å, none of the Co3–Co4 pairs at 2.67 Å and 2/3 of the Co1–Co3 pairs at 2.69 Å", "energy_meV_per_magnetic_atom": 11.8}, {"order": "spins opposed in none of the Co1–Co2 pairs at 2.50 Å, none of the Co2–Co3 pairs at 2.60 Å, 2/3 of the Co3–Co4 pairs at 2.67 Å and none of the Co1–Co3 pairs at 2.69 Å", "energy_meV_per_magnetic_atom": 26}, {"order": "spins opposed in all of the Co1–Co2 pairs at 2.50 Å (0.3 to 1.4 μB on only 3/4 of the Co)", "energy_meV_per_magnetic_atom": 102}]}, "structure": {"cell": {"a": 9.167, "c": 3.703}, "sites": [["Sc", "1a", 0, 0, 0], ["Sc", "1d", "1/3", "2/3", 0.5], ["Co", "3j", 0.0957, 0.3909, 0], ["Co", "3j", 0.3869, 0.211, 0], ["Co", "3k", 0.0501, 0.7647, 0.5], ["Co", "3k", 0.5481, 0.1203, 0.5], ["As", "1e", "2/3", "1/3", 0], ["As", "3j", 0.0829, 0.6303, 0], ["As", "3k", 0.2535, 0.0414, 0.5]], "relaxed_in": "r²SCAN", "starting_structure": "a calculated one from the Open Quantum Materials Database"}, "ground_state": {"method": "r²SCAN", "program": "dft", "energy_above_hull_meV_per_atom": 48}, "notes_on_the_results": {"notes": ["By their coarse meshes of k-points, the list's energies can be several meV off.", "This is the lowest state found from 19 collinear starts. The list's distances and energies, per magnetic atom, are from rougher runs with fewer k-points, on the structure relaxed from parallel spins. With the two compared states relaxed and with the full k-points, the best other state lies 11.2 meV per magnetic atom higher. The list leaves out further states, from +33 up. The atoms that count as magnetic here are 3/4 of the Co."]}}